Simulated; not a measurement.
{"formula": "NiCr2Te4", "space_group": "Fd-3m", "property": "magnetocrystalline anisotropy and orbital moments", "method": {"name": "r²SCAN with spin–orbit coupling, by second variation with a local stand-in for r²SCAN's exchange–correlation kernel in the spins' response", "program": "dft", "known_error": "We haven't tested its orbital moments against measurements."}, "notes": ["In the calculated order, spins are parallel out to 3.92 Å, and opposed in all of the Cr–Ni pairs at 4.60 Å and in none of the Ni–Ni pairs at 4.80 Å. The real crystal's pattern can be another.", "Orbital moments are means over a site's atoms, within atomic spheres, in second variation, and positive where parallel to the atom's spin.", "The finest k-mesh has 125 points, with 186 empty bands and a smearing of 0.1 eV.", "The remaining notes are on the crystal's structure and ground state.", "r²SCAN can give a metal moments that are too large, or that the real one lacks, and can choose the wrong order."], "values": {"anisotropy_constant_MJ_per_m3": null, "spin_magnetisation_T": 0.35, "orbital_moments_μB": {"spins along a": {"Ni": 0.087, "Cr": 0.011}}}, "structure": {"origin_choice": 2, "cell": {"a": 11.088}, "sites": [["Ni", "8a", 0.125, 0.125, 0.125], ["Cr", "16d", 0.5, 0.5, 0.5], ["Te", "32e", 0.2539, 0.2539, 0.2539]], "relaxed_in": "r²SCAN", "starting_structure": "a calculated one, made by putting other elements into a structure from the Materials Project or the Crystallography Open Database and relaxing it with the learned potential PET-OMat"}, "ground_state": {"method": "r²SCAN", "program": "dft", "energy_above_hull_meV_per_atom": 32, "magnetic_order": "ferrimagnetic"}, "notes_on_the_results": {"notes": ["Spin–orbit coupling is added to the collinear state by second variation. In r²SCAN the spin moments within atomic spheres are Ni −0.59, Cr 3.12, Te −0.13 μB.", "The crystal and its order are cubic, so to second order in the coupling no direction is favoured. The fourth-order constant that is left isn't calculated. In a metal it is usually some hundredths of a MJ/m³, but can be much more where an atom has a large orbital moment."]}, "run_times": {"this_property": ["r²SCAN single point with force-theorem magnetic anisotropy (14 atoms, 5×5×5 k-mesh, spin-polarised): 90 s on 4 vCPUs (AMD EPYC)."]}}